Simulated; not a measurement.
{"formula": "MgAl2O4", "space_group": "Cmcm", "property": "point defect", "of": {"defect": "Al on Mg's site"}, "method": {"name": "HSE06 supercell at one k-point, with the atoms held where r²SCAN left them after a search in PBEsol, and corrected for its size", "program": "VASP 6.6.1, with our DFT code for the band gap and the permittivities, and pydefect 0.10.1 for the correction", "known_error": "This sort of defect wasn't checked systematically, but donors' levels deeper than 0.1 eV were 0.3 eV from measured ones on average, and anion vacancies' 0.5 eV."}, "notes": ["Charges from +1 to −1 were calculated, in a supercell of 112 atoms whose images lie 10.7 Å apart. There, at one mean-value k-point, away from Γ, VASP relaxed ten defect structures with PBEsol, and then, with r²SCAN, the best at each charge that the defect held. A relaxation stops, often at its first step in the second functional, once it is predicted to gain under 4 meV more in the first or 8 meV in the second, and that gain is counted. One that runs out of steps may have up to 50 meV left. The size correction (after Kumagai and Oba) uses a static permittivity of 11.5 to 18.4 by axis.", "Only the nearest neighbours are listed, so longer bonds may be left out.", "The remaining notes are on the crystal's structure and ground state.", "The gap in r²SCAN is typically 20 to 30% too narrow, by our tests."], "caution": "Some of these results are doubtful; see the notes after them.", "values": {"host_band_gap_eV": 7.12, "stable_charges": [1, -1], "transition_levels": [{"charges": "+1/-1", "above_valence_band_eV": 6.12, "below_conduction_band_eV": 1.0}]}, "structure": {"cell": {"a": 2.775, "b": 9.17, "c": 9.372}, "sites": [["Mg", "4c", 0, 0.1113, 0.25], ["Al", "8f", 0, 0.3656, 0.0731], ["O", "4a", 0, 0, 0], ["O", "4c", 0, 0.4518, 0.25], ["O", "8f", 0, 0.2699, 0.6101]], "relaxed_in": "r²SCAN", "starting_structure": "a calculated one from the Open Quantum Materials Database"}, "ground_state": {"method": "r²SCAN", "program": "our DFT code", "energy_above_hull_meV_per_atom": 97, "magnetic_order": "none"}, "notes_on_the_results": {"notes": ["VASP then ran HSE06 on three of the defect's structures and on the perfect cell, with the atoms held. Those are the states that were stable in r²SCAN or might become so, and the hybrid hasn't tested any other charge. The valence-band top is the perfect cell's highest level, moved by r²SCAN's step from its k-point to the true top, and the gap of 7.1 eV is HSE06's by our DFT code.", "As the Fermi level rises through the gap, the defect's charge goes from +1 to −1. (+1/−1) lies 6.12 eV above the valence-band top and 1.00 eV below the conduction-band bottom. It takes more than one electron at once (negative U), and there the charge 0 lies 0.30 eV higher.", "Counting from the valence-band top, the study from r²SCAN's energies, in the same gap, has (+1/0) at 5.75 eV; (0/−1) unsettled at 6.95 eV. That study's energy at a charge of 0 isn't plain r²SCAN's, whose self-interaction tends to spread a carrier. The trapped electron's energy is taken from its orbital, as calculated in the same structure without that carrier. Not all of that study's levels are settled.", "At a charge of +1, it has 6 O at 1.90 to 2.10 Å, where Mg had 6 O at 2.02 to 2.20 Å. At a charge of −1, it has 5 O at 1.84 to 2.34 Å, where Mg had 6 O at 2.02 to 2.20 Å (of which 2 O are now 2.82 Å away), and lies 0.5 Å off the site, and one Al atom has moved 1.0 Å towards the defect's site.", "With self-interaction taken out, the study in r²SCAN traps an electron 1.37 eV from the conduction-band bottom, at a charge of 0. Methods can differ by half an eV or more on such a carrier, even on one structure.", "HSE06 often makes so wide a gap too narrow, by a few tenths of an eV or, in the widest, by over 2 eV, so levels may lie further from one edge or both than is given, and one just inside the true gap may be missed.", "The remaining notes are on the crystal's structure and ground state.", "The crystal lies 97 meV per atom above another structure of this formula, a measured one (COD 9005807) in space group Fd-3m."]}, "run_times": {"this_property": ["Our DFT code, r²SCAN single point (14 atoms, 80 k-points): 6 s on 4 vCPUs (AMD EPYC).", "Our DFT code, HSE06 single point with band energies (14 atoms, 40 k-points, bands at 3 k-points): 22 s on 16 vCPUs (AMD EPYC).", "Our DFT code, r²SCAN single point with band energies (14 atoms, 225 k-points, bands at 4 k-points): 14 s on 4 vCPUs (Intel Xeon).", "Our DFT code, r²SCAN DFPT Γ-point phonons, permittivity and Born charges with their ground state (14 atoms, 80 k-points, further k-points of its own for the field's response): 14 s on 16 vCPUs (AMD EPYC).", "pydefect, finite-size charge corrections, 19 runs: 2 to 3 s each on 4 vCPUs, summing to 47 s.", "Its runs, timed or not, include those on the perfect crystal, and the semilocal search for the defect's structures."]}}